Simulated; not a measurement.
{"formula": "Mg3RhCu2", "space_group": "P4/mmm", "property": "Bader charges", "method": {"name": "r²SCAN, with Bader's analysis of the density", "program": "our DFT code", "known_error": "In our tests on over 100 crystals, our DFT code's and VASP's mean charges of an element differed by 0.01 e in the median, and by about 0.3 e at most, in perchlorates, where our DFT code's match a calculation with all the electrons."}, "notes": ["A Bader charge is not an oxidation state: in a salt it's usually smaller, and in an alloy it also counts how the atoms share the space.", "Our own script averages the atoms' charges, and gives any maximum of the density on a bond between two like atoms of a non-metal or metalloid to those atoms.", "Electrons between the atoms, as in an electride, count as an atom's unless the density has a maximum there."], "values": {"mean_charges_e": {"Mg": 1.56, "Rh": -1.91, "Cu": -1.39}, "mean_basin_volumes_Å3": {"Mg": 5.6, "Rh": 26.1, "Cu": 23.7}}, "structure": {"cell": {"a": 3.123, "c": 9.272}, "sites": [["Mg", "1a", 0, 0, 0], ["Mg", "2g", 0, 0, 0.3401], ["Rh", "1d", 0.5, 0.5, 0.5], ["Cu", "2h", 0.5, 0.5, 0.1707]], "relaxed_in": "r²SCAN", "starting_structure": "a calculated one from the Alexandria database"}, "ground_state": {"method": "r²SCAN", "program": "our DFT code", "energy_above_hull_meV_per_atom": 58, "magnetic_order": "none"}, "run_times": {"this_property": ["Our DFT code, r²SCAN single point with Bader charges (6 atoms, 968 k-points): 13 s on 4 vCPUs (AMD EPYC)."]}}